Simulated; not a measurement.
{"formula": "PrPt3B", "space_group": "P4mm", "property": "Seebeck coefficient against doping and temperature", "of": {"carriers": "electrons"}, "method": {"name": "Boltzmann equation at a constant relaxation time, on HSE06's bands without spin–orbit coupling, as our own script fitted them to its levels and r²SCAN's", "program": "Our DFT code and BoltzTraP2 26.3.1", "known_error": "In our tests on five undoped semimetals at 300 K, it had the wrong sign in two, and missed the measured coefficients by 8 to 79 μV/K, while it gave another, Fe₂VAl, a false gap of about 1 eV. In later tests with our DFT code on ScAs and WSi₂, whose bands overlap by over 1 eV, it had the right signs, and missed their small coefficients by up to 7 μV/K. Our only test on a doped crystal whose bands overlap by over 0.1 eV in r²SCAN was Cu₃SbSe₄, which is really a semiconductor, and there it missed measured coefficients by up to 370 μV/K. Those tests were with spin–orbit coupling."}, "notes": ["Each mass is that of one parabolic band with as many electrons and the same conductivity or Seebeck coefficient. Those are of the electrons alone, and count the undoped crystal's own among them.", "The values without an axis are for grains of all orientations side by side.", "While one sign of carrier conducts, the coefficient depends on how the relaxation time changes with energy, and not on its length. The second set of values has scattering in proportion to the density of states, which in doped crystals missed measurements by more, nearly always falling short, and sometimes had the wrong sign. Among undoped semimetals it had the measured sign in CoSi, NbP, NbAs, TaAs and ScAs, but on r²SCAN's bands not in Fe₂VAl.", "Doping only moves the Fermi level in the static crystal's bands, which is crude at 10²¹ per cm³. Phonon drag and polarons are left out, and whether the crystal can be so doped or so heated isn't calculated.", "The remaining notes are on the crystal's structure and ground state.", "Pr is calculated as trivalent, with its 4f electrons held in the core, so their moment and levels are left out. Its PAW file is pslibrary's, regenerated with an added f projector that was set by agreement with VASP.", "The ground state's values with spin–orbit coupling are our DFT code's without it, plus the changes that VASP finds in r²SCAN, since our DFT code can't add it with our PAW files that hold 4f electrons in the core."], "caution": "Some of these results are doubtful; see the notes after them.", "structure": {"cell": {"a": 4.036, "c": 5.092}, "sites": [["Pr", "1a", 0, 0, 0], ["Pt", "1b", 0.5, 0.5, 0.116], ["Pt", "2c", 0.5, 0, 0.5165], ["B", "1b", 0.5, 0.5, 0.7028]], "relaxed_in": "r²SCAN", "starting_structure": "a measured one from the Crystallography Open Database"}, "values": {"net_doping_per_cm3": [1e+18, 1e+19, 1e+20, 1e+21], "seebeck_coefficient_microvolt_per_K": {"300 K": [0, 0, 0, -2], "600 K": [1, 1, 0, -3], "900 K": [1, 1, 0, -4]}, "seebeck_coefficient_with_scattering_by_density_of_states_microvolt_per_K": {"300 K": [2, 2, 3, 11], "600 K": [4, 4, 6, 17], "900 K": [7, 7, 8, 20]}, "seebeck_coefficient_by_axis_microvolt_per_K": {"a": {"300 K": [1, 1, 1, 0], "600 K": [2, 2, 2, 0], "900 K": [4, 4, 4, 1]}, "c": {"300 K": [-1, -1, -1, -5], "600 K": [-3, -3, -3, -9], "900 K": [-5, -5, -6, -13]}}, "conductivity_over_relaxation_time_1e18_per_ohm_m_s": {"300 K": [340, 340, 340, 340], "600 K": [340, 340, 340, 340], "900 K": [340, 340, 340, 340]}, "conductivity_over_relaxation_time_by_axis_1e18_per_ohm_m_s": {"a": {"300 K": [330, 330, 330, 320], "600 K": [330, 330, 330, 320], "900 K": [330, 330, 330, 330]}, "c": {"300 K": [360, 360, 360, 370], "600 K": [360, 360, 360, 380], "900 K": [360, 360, 360, 380]}}, "undoped_seebeck_coefficient_microvolt_per_K": {"300 K": 0, "600 K": 1, "900 K": 1}, "undoped_seebeck_coefficient_with_scattering_by_density_of_states_microvolt_per_K": {"300 K": 2, "600 K": 4, "900 K": 7}, "undoped_seebeck_coefficient_by_axis_microvolt_per_K": {"a": {"300 K": 1, "600 K": 2, "900 K": 4}, "c": {"300 K": -1, "600 K": -3, "900 K": -5}}, "undoped_conductivity_over_relaxation_time_1e18_per_ohm_m_s": {"300 K": 340, "600 K": 340, "900 K": 340}, "undoped_conductivity_over_relaxation_time_by_axis_1e18_per_ohm_m_s": {"a": {"300 K": 330, "600 K": 330, "900 K": 330}, "c": {"300 K": 360, "600 K": 360, "900 K": 360}}, "undoped_carriers_of_each_sign_per_cm3": {"300 K": 2e+21, "600 K": 2e+21, "900 K": 2e+21}, "fermi_level_above_the_conduction_band_bottom_eV": {"300 K": [1.29, 1.29, 1.3, 1.43], "600 K": [1.28, 1.29, 1.3, 1.43], "900 K": [1.28, 1.28, 1.3, 1.42]}, "conductivity_mass_in_electron_masses": {"300 K": [0.3, 0.3, 0.31, 0.34], "600 K": [0.31, 0.31, 0.31, 0.34], "900 K": [0.31, 0.31, 0.31, 0.34]}, "seebeck_mass_in_electron_masses": {"300 K": [0.42, 0.42, 0.41, 0.54], "600 K": [0.42, 0.42, 0.43, 0.56], "900 K": [0.45, 0.45, 0.46, 0.56]}, "highest_power_factor_over_relaxation_time_1e10_W_per_m_K2_s": {"300 K": 0.086, "600 K": 0.4, "900 K": 0.69}, "doping_at_that_power_factor_per_cm3": {"300 K": 1e+21, "600 K": 1e+21, "900 K": 1e+21}, "seebeck_coefficient_at_that_power_factor_microvolt_per_K": {"300 K": -2, "600 K": -3, "900 K": -4}, "overlap_of_these_bands_eV": 2.59}, "ground_state": {"method": "r²SCAN", "program": "our DFT code", "energy_above_hull_meV_per_atom": 0, "magnetic_order_without_4f_moments": "none"}, "notes_on_the_results": {"notes": ["The bands are r²SCAN's, corrected by a fit to HSE06's own levels at 86 k-points. Near the edges the fit misses a point that is left out of it by about 1 meV, on average.", "The bands have an overlap of 2.59 eV, against an overlap of 2.22 eV in r²SCAN. A narrow gap or an overlap can change much with the method, and these results with it. The 4f electrons of Pr are held in the core. That leaves out their moments, which would scatter the carriers, and their levels, which may lie in the gap and trap them.", "Within 0.3 eV of their bottom, the conduction bands have minima at R (2 valleys). Valleys with a barrier of under 15 meV between them count as one.", "These bands leave out spin–orbit coupling, which our DFT code can't give with the PAW files that we made to hold 4f in the core. It would change the coefficient wherever it splits or moves a band's edge. In VASP's r²SCAN, the bands have an overlap of 2.07 eV with it, and an overlap of 2.22 eV without.", "BoltzTraP2 interpolated the bands from 810 k-points that symmetry leaves distinct, and misses further points in and around the overlap by about 5 meV.", "If the real crystal has a gap, even HSE06 may leave it too narrow or closed, since the structure was relaxed without one, which can move the bonds that set it.", "The undoped crystal's own electrons and holes change the coefficient by 10 μV/K or more up to 10²⁰ per cm³ at 300 K, up to 10²¹ at 600 K and up to 10²¹ at 900 K, and the second set's often at heavier doping and lower temperature too. Those values, of which some even have their sign reversed, hang on the overlap, and on giving electrons and holes the same relaxation time.", "The undoped values hang on the overlap, and the coefficient above all on the assumption that electrons and holes have the same relaxation time.", "The highest power factor is sought among the dopings of 10¹⁷ to 10²¹ per cm³ that give the coefficient the carriers' own sign, and leave the Fermi level within 0.5 eV of the overlap. At 300, 600 and 900 K it is still rising at one of those limits. At 300, 600 and 900 K its coefficient is under 100 μV/K in size, so the carriers' own conduction of heat would leave a poor thermoelectric."]}, "run_times": {"this_property": ["Our DFT code, r²SCAN single point with band energies, 8 runs (5 atoms, 600 k-points): from 6 s (bands at 4 k-points) to 12 s (bands at 268 k-points) on 4 vCPUs (AMD EPYC), summing to 70 s.", "Gaussian-process model of a hybrid's correction to the bands, 4 runs: 1 s each on 4 vCPUs (AMD EPYC), summing to 4 s.", "Our DFT code, HSE06 single point with band energies, 3 runs (5 atoms, 100 k-points, light settings): from 67 s (bands at 20 k-points) to 2.5 min (bands at 28 k-points) on 16 vCPUs (Intel Xeon), summing to 5.1 min.", "BoltzTraP2, band interpolation and Boltzmann transport (5 atoms, 11 bands, 810 irreducible k-points): 40 s on 4 vCPUs (AMD EPYC).", "BoltzTraP2, band interpolation and search for valleys (5 atoms, 11 bands, 810 irreducible k-points): 30 s on 4 vCPUs (AMD EPYC).", "Together these used 91 vCPU-minutes."]}}